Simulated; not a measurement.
{"formula": "BaPt2P3", "space_group": "P2_1/c", "property": "point defect", "of": {"defect": "N on P's site", "site": ["P", "4e", 0.0693, 0.1207, 0.5699]}, "method": {"name": "r²SCAN supercell at one k-point, searched from several starting structures in PBEsol, corrected for its size, and set against HSE06's band edges", "program": "VASP 6.6.1, with our DFT code for the band edges and the permittivity, and pydefect 0.10.1 for the correction", "known_error": "This sort of defect wasn't checked systematically, but donors' levels deeper than 0.1 eV were 0.4 eV from measured ones on average, and anion vacancies' 0.6 eV; formation energies were 0.5 eV off for Schottky and Frenkel pairs, nearly all in halides, and a like calculation of neutral oxygen vacancies was 0.8 eV off."}, "notes": ["An electron that might trap itself beside it wasn't sought. Only the nearest neighbours are listed, so longer bonds may be left out."], "caution": "Some of these results are doubtful; see the notes after them.", "values": {"stable_charges": null, "transition_levels": null, "formation_energy_with_fermi_level_at_valence_band_top_eV": null, "formation_energy_with_fermi_level_in_mid_gap_eV": null}, "structure": {"cell": {"a": 8.365, "b": 5.802, "c": 11.7, "beta": 106.78}, "sites": [["Ba", "4e", 0.2403, 0.0861, 0.3521], ["Pt", "2a", 0, 0, 0], ["Pt", "2b", 0.5, 0, 0], ["Pt", "4e", 0.3384, 0.5161, 0.1613], ["P", "4e", 0.0693, 0.1207, 0.5699], ["P", "4e", 0.2757, 0.6158, 0.5829], ["P", "4e", 0.4551, 0.1522, 0.1746]], "relaxed_in": "r²SCAN", "starting_structure": "a calculated one from the Materials Project"}, "ground_state": {"method": "r²SCAN", "program": "our DFT code", "energy_above_hull_meV_per_atom": 0, "magnetic_order": "none"}, "notes_on_the_results": {"notes": ["Charges from +2 to −2 were calculated, in a supercell of 48 atoms whose images lie 10.2 Å apart. There, at one mean-value k-point, away from Γ, VASP relaxed 19 defect structures with PBEsol, and then, with r²SCAN, the best at each charge that the defect held. A relaxation stops, often at its first step in the second functional, once it is predicted to gain under 4 meV more in the first or 8 meV in the second, and that gain is counted. One that runs out of steps may have up to 50 meV left. The size correction (after Kumagai and Oba) uses a static permittivity of 20 to 36 by axis. Of three sites it is on the one that is lowest at a charge of 0, by 0.30 and 0.61 eV in PBEsol. Its other charges were started only there, and on another site its levels may differ.", "The band edges are HSE06's, by our DFT code, 0.5 eV apart. Aligned by the mean electrostatic potential, HSE06's valence-band top lies 0.26 eV below r²SCAN's, and its conduction-band bottom 0.04 eV above r²SCAN's, whose gap is 0.17 eV with the supercell's settings. These values leave out spin–orbit coupling, which hardly changes the ground state's gap. Unless it is said below, a deep level stays put while those edges move, so its depth changes by that edge's shift.", "The defect's levels aren't settled, since not every starting structure settled in the search for a distortion that traps a hole there.", "What follows is what came out all the same, and none of it is settled. As the Fermi level rises through the gap, the defect's charge goes from +2 to 0. (+2/0) isn't settled: at a charge of +1, its electron might trap itself in so polar a crystal, and no distortion that would trap it was calculated. Whatever that state's energy, the charges +2 and 0 cross 0.24 eV above the valence-band top and 0.23 eV below the conduction-band bottom. The charge of 0 may not be stable at all, since the state at a charge of +1 may lie lower.", "At a charge of 0, it has 1 P at 1.75 Å and 2 Pt at 2.22 to 2.34 Å, where P had 1 P at 2.21 Å and 2 Pt at 2.34 to 2.36 Å, and lies 0.4 Å off the site. At a charge of +2, it has 1 P at 1.72 Å and 2 Pt at 2.26 Å, where P had 1 P at 2.21 Å and 2 Pt at 2.34 to 2.36 Å, and lies 0.5 Å off the site, and one Ba atom has moved 0.9 Å off its site.", "Formation energy, not settled: 1.99 eV with the Fermi level in mid-gap (1.52 eV at the valence-band top and 2.01 eV at the conduction-band bottom), under the conditions of growth that favour the defect most, with chemical potentials, counted from the elements at 0 K, of −1.03 eV for N and −1.03 eV for P, in equilibrium with N₂ gas at 1000 K and 1 bar, solid BaPtP from the Materials Project and solid BaPt₃P₂ from Alexandria.", "Not every starting structure settled in the search for a distortion that traps a hole at a charge of 0, so a lower state at a charge of +1 may have been missed.", "These further numbers aren't settled. A state at a charge of +1 isn't counted, since a carrier might trap itself more deeply. If it is counted, then by r²SCAN's own states, at +2, +1, 0, −1 and −2, (+2/+1) lies 0.19 eV above the valence-band top, and (+1/0) lies 0.17 eV below the conduction-band bottom. The formation energy in mid-gap is then 1.94 eV, under the conditions of growth that favour the defect most.", "The remaining notes are on the crystal's structure and ground state.", "In r²SCAN, a gap as narrow as this crystal's is often half the real one, or less."]}, "run_times": {"this_property": ["Our DFT code, r²SCAN single point (24 atoms, 18 k-points): 16 s on 4 vCPUs (AMD EPYC).", "Our DFT code, HSE06 single point with band energies, 3 runs (24 atoms, 36 k-points): from 7.2 min (bands at 6 k-points) to 9.8 min (bands at 14 k-points) on 32 vCPUs (AMD EPYC), summing to 27 min.", "Our DFT code, r²SCAN single point with band energies (24 atoms, 36 k-points, bands at 4 k-points): 9 s on 16 vCPUs (AMD EPYC).", "Our DFT code, r²SCAN DFPT Γ-point phonons, permittivity and Born charges with their ground state (24 atoms, 80 k-points, further k-points of its own for the field's response): 12 min on 16 vCPUs (AMD EPYC).", "pydefect, finite-size charge corrections, 17 runs: 2 to 3 s each on 4 vCPUs, summing to 39 s.", "Its runs, timed or not, include those on the perfect crystal, and any on an element, but not those behind its hull of competing phases."]}}